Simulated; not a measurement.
{"formula": "ZnAu2O4", "space_group": "I4_1/a", "property": "spin–orbit splittings at the band edges", "method": {"name": "r²SCAN with spin–orbit coupling", "program": "dft", "known_error": "In our tests on 11 semiconductors with no atom heavier than tellurium, r²SCAN's split-off energies were typically 5% under the measured ones (in Carrier and Wei, arXiv:cond-mat/0403409), while its gaps are usually too narrow, and its spin splittings have had only one test against measurement (Sakano et al., arXiv:1205.3005)."}, "notes": ["The bands, and so the gap, were made self-consistent with spin–orbit coupling, with no atom moved.", "The crystal has an inversion, which with time reversal keeps every level twofold, so no band's spins are split.", "Coordinates of k are in the reciprocal axes of the conventional cell.", "The remaining notes are on the crystal's structure and ground state.", "The gap of an oxide of Zn, Cd, In or tetravalent Sn in r²SCAN is often half the real one."], "structure": {"origin_choice": 2, "cell": {"a": 5.663, "c": 10.441}, "sites": [["Au", "8c", 0, 0, 0], ["Zn", "4b", 0, 0.25, 0.625], ["O", "16f", 0.1947, 0.0571, 0.8411]], "relaxed_in": "r²SCAN", "starting_structure": "a guess, made by putting other elements into a structure that a learned potential had relaxed, and scaling its cell"}, "values": {"r²SCAN_gap_without_the_coupling_eV": 1.7, "r²SCAN_gap_with_the_coupling_eV": 1.66, "valence_top_at": "Γ", "conduction_bottom_at": "zone-boundary point k = (0.5, 0, 0.5)", "valence_spin_splitting_meV": 0, "valence_spin_splitting_coefficient_α_eV_Å": 0, "conduction_spin_splitting_meV": 0, "conduction_spin_splitting_coefficient_α_eV_Å": 0}, "ground_state": {"method": "r²SCAN", "program": "dft", "energy_above_hull_meV_per_atom": 49, "magnetic_order": "none"}, "notes_on_the_results": {"notes": ["Without the coupling, neither edge is a threefold level that lies clear of the other bands, so no split-off energy is given.", "The remaining notes are on the crystal's structure and ground state.", "The crystal lies 49 meV per atom above another structure of this formula, one from our own calculations in space group C2/m."]}, "run_times": {"this_property": ["r²SCAN+SOC single point with band energies (14 atoms, 4×4×4 k-mesh, with a search for the band edges over many further k-points): 8 s on 16 vCPUs (AMD EPYC)."]}}